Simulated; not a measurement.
{"formula": "MnCoB2", "space_group": "Pmn2_1", "property": "altermagnetism and spin splitting", "method": {"name": "r²SCAN", "program": "dft", "known_error": "Its classing of a given order agreed with a second analysis for all 137 antiferromagnets in our tests, so it is as sure as the calculated order and structure."}, "notes": ["In the calculated order, spins are parallel out to 2.61 Å, and opposed in all of the Co–Co pairs at 2.64 Å and in none of the Co–Mn pairs at 2.82 Å. The real crystal's pattern can be another.", "The remaining notes are on the crystal's structure and ground state.", "r²SCAN puts the magnetic metals Cr, Fe and Co too low in energy beside many of their compounds, so one that has been made can seem unstable, most of all where that element is among its competing phases.", "r²SCAN can give a metal moments that are too large, or that the real one lacks, and can choose the wrong order."], "caution": "The crystal's structure or ground state is in some doubt; see the notes after the results.", "structure": {"cell": {"a": 2.995, "b": 5.328, "c": 4.017}, "sites": [["Mn", "2a", 0, 0.0701, 0], ["Co", "2a", 0, 0.5767, 0.2573], ["B", "2a", 0, 0.2268, 0.4986], ["B", "2a", 0, 0.705, 0.7625]], "relaxed_in": "r²SCAN", "starting_structure": "a calculated one from the Open Quantum Materials Database"}, "values": {"is_altermagnet": false, "largest_spin_moment_within_a_sphere_μB": 2.23}, "ground_state": {"method": "r²SCAN", "program": "dft", "energy_above_hull_meV_per_atom": 43, "magnetic_order": "antiferromagnetic", "kind_of_order_is_decided_in_this_method": false}, "notes_on_the_results": {"notes": ["It isn't an altermagnet, since a translation takes one spin's atoms to the other's, which makes the two spins' bands the same at every k-point. None of the orders that were searched is one.", "The remaining notes are on the crystal's structure and ground state.", "The magnetic order is undecided, since the lowest states are too close to rank with confidence."]}}